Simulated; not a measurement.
{"formula": "As2Se3", "space_group": "P2_1/m", "property": "surface energy and band edges", "of": {"face": "(0 1 1)", "terminations": ["half a plane of Se, with As (out of AsSe) at 0.44 Å, Se at 1.05 Å, As (out of As2Se) at 1.40 Å, Se at 1.78 Å, AsSe (out of As2Se) at 2.15 Å, Se at 2.64 Å, Se (out of AsSe) at 3.10 Å, As at 3.33 Å, half a plane of Se at 3.63 Å and Se at 4.03 Å beneath it as cut", "half a plane of Se, with As (out of AsSe) at 0.44 Å, Se at 1.05 Å, As (out of As2Se) at 1.40 Å, AsSe (out of As2Se) at 2.15 Å, Se at 2.64 Å, Se (out of AsSe) at 3.10 Å, As at 3.33 Å, half a plane of Se at 3.63 Å and Se at 4.03 Å beneath it as cut"]}, "method": {"name": "r²SCAN+rVV10 on a slab", "program": "dft"}, "notes": ["The cut isn't flat, but goes round some atoms.", "The cut breaks 6.0 As–Se (2.63 to 2.88 Å) bonds per nm², for the two new faces together.", "The slab's two sides differ, so its energy and stress are their means, and any pair of numbers is in the order of the terminations.", "The slab is bare and stoichiometric. A learned potential (PET-OMat) chose its cut and starting positions, from which r²SCAN+rVV10 relaxed it, with its middle held."], "caution": "Some of these results are doubtful; see the notes after them.", "structure": {"cell": {"a": 6.52, "b": 15.192, "c": 9.899, "beta": 102.83}, "sites": [["As", "2e", 0.3797, 0.25, 0.2232], ["As", "2e", 0.5867, 0.25, 0.8049], ["As", "4f", 0.0931, 0.1317, 0.8226], ["As", "4f", 0.1026, 0.6186, 0.7974], ["As", "4f", 0.4092, 0.5146, 0.1784], ["Se", "2a", 0, 0, 0], ["Se", "2e", 0.192, 0.25, 0.6608], ["Se", "2e", 0.7517, 0.25, 0.3488], ["Se", "2e", 0.981, 0.25, 0.9773], ["Se", "4f", 0.2139, 0.5025, 0.6602], ["Se", "4f", 0.2576, 0.1275, 0.3503], ["Se", "4f", 0.3054, 0.6229, 0.3409], ["Se", "4f", 0.484, 0.1262, 0.9794]], "relaxed_in": "r²SCAN+rVV10", "starting_structure": "a guess, made by putting other elements into another crystal's structure, and relaxing or resizing it with learned potentials", "slab": {"atoms": 120, "thickness_A": 24.4, "surface_cell": {"a": 6.52, "b": 18.13, "gamma": 97.0}}}, "values": {"mean_surface_energy_J_per_m2": null, "ionisation_energy_eV": null, "electron_affinity_eV": null}, "ground_state": {"method": "r²SCAN+rVV10", "program": "dft", "energy_above_hull_meV_per_atom": 29, "magnetic_order": "none"}, "notes_on_the_results": {"notes": ["More than 3.5 Å below the face, neighbouring atoms move 0.7 Å against each other as the slab relaxes, so it may no longer be a piece of this crystal. So its figures are unreliable, and none is given as a value.", "The remaining notes are on the crystal's structure and ground state.", "The crystal lies 29 meV per atom above another structure of this formula, a measured one (COD 9011471) in space group P2_1/c.", "At its size, the gap in r²SCAN+rVV10 is typically 20 to 40% too narrow, by our tests, and can be under half the real one."], "on_the_method": {"known_error": "None applies, since it gives no value."}}, "run_times": {"this_property": ["The learned potential PET-OMat, first guess at the structure, which DFT may not use (40 atoms): 19 s on 4 vCPUs (AMD EPYC).", "The learned potential PET-OMat, screening and relaxations of candidate slabs, 6 runs: from 15 s (at most 128 atoms) to 8.1 min (at most 128 atoms, 12 faces) on 16 vCPUs (AMD EPYC), summing to 25 min.", "r²SCAN+rVV10 relaxation in a fixed cell, 11 runs (cell with vacuum): from 2.8 min (80 atoms, 6 k-points, 7 steps) to 20 min (120 atoms, 12 k-points, 12 steps) on 16 vCPUs (Intel Xeon), summing to 90 min.", "r²SCAN+rVV10 single point, 17 runs: from 57 s (40 atoms, 50 k-points) to 12 min (120 atoms, 27 k-points, cell with vacuum) on 16 vCPUs, summing to 1.8 h.", "r²SCAN+rVV10 single point with band energies, 2 runs (240 atoms, 4 k-points, bands at 9 k-points, cell with vacuum): 12 to 18 min each on 32 vCPUs (Intel Xeon).", "r²SCAN+rVV10 single point with band energies, 3 runs: from 20 s (40 atoms, 16 k-points, bands at 1 k-point) to 13 min (160 atoms, 9 k-points, bands at 14 k-points, cell with vacuum) on 16 vCPUs, summing to 14 min.", "HSE06 single point with band energies (40 atoms, 6 k-points, bands at 5 k-points): 82 s on 32 vCPUs (AMD EPYC).", "Together these used 79 vCPU-hours.", "These runs were for 5 cuts of its faces together."]}}